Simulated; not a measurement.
{"formula": "Ba6PtS", "space_group": "R-3", "property": "Bader charges", "method": {"name": "r²SCAN, with Bader's analysis of the density", "program": "our DFT code", "known_error": "In our tests on over 100 crystals, our DFT code's and VASP's mean charges of an element differed by 0.01 e in the median, and by about 0.3 e at most, in perchlorates, where our DFT code's match a calculation with all the electrons."}, "notes": ["A Bader charge is not an oxidation state: in a salt it's usually smaller, and in an alloy it also counts how the atoms share the space.", "Our own script averages the atoms' charges, and gives any maximum of the density on a bond between two like atoms of a non-metal or metalloid to those atoms.", "Electrons between the atoms, as in an electride, count as an atom's unless the density has a maximum there.", "The values leave out spin–orbit coupling."], "caution": "The crystal's structure or ground state is in some doubt; see the notes after the results.", "values": {"mean_charges_e": {"Ba": 0.63, "Pt": -2.19, "S": -1.57}, "mean_basin_volumes_Å3": {"Ba": 52.4, "Pt": 52.7, "S": 38.8}}, "structure": {"cell": {"a": 7.884, "c": 22.61}, "sites": [["Ba", "18f", 0.002, 0.3507, 0.7491], ["Pt", "3a", 0, 0, 0], ["S", "3b", 0, 0, 0.5]], "relaxed_in": "r²SCAN", "starting_structure": "a calculated one from the Alexandria database"}, "ground_state": {"method": "r²SCAN", "program": "our DFT code", "energy_above_hull_meV_per_atom": 83, "magnetic_order": "none", "kind_of_order_is_decided_in_this_method": false}, "notes_on_the_results": {"notes": ["The remaining notes are on the crystal's structure and ground state.", "A rougher run with a net moment of 1 μB held in the primitive cell lay 8.1 meV per atom lower, so a state with moments probably lies lower."]}, "run_times": {"this_property": ["Our DFT code, r²SCAN single point with Bader charges (8 atoms, 245 k-points): 38 s on 4 vCPUs (AMD EPYC)."]}}